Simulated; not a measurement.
{"formula": "Ti4C3N", "space_group": "R-3m", "property": "vacancy", "of": {"defect": "N vacancy", "charge": 0}, "method": {"name": "r²SCAN supercell, relaxed in a fixed cell", "program": "dft", "known_error": "In 25 pure metals the vacancy's energy was 0.3 eV from the measured one on average and up to 1.1 eV off; no alloy or metallic compound was checked, and of magnetic compounds only two oxides, whose O vacancies were 0.3 and 0.9 eV too high."}, "notes": ["It is in a supercell of 96 atoms that repeats every 10.5 Å.", "In the compound the chemical potential of N is at most its element's, and wherever it is lower, the vacancy costs less by as much."], "structure": {"cell": {"a": 3.044, "c": 29.805}, "sites": [["Ti", "6c", 0, 0, 0.1241], ["Ti", "6c", 0, 0, 0.3746], ["C", "3a", 0, 0, 0], ["C", "6c", 0, 0, 0.2487], ["N", "3b", 0, 0, 0.5]], "relaxed_in": "r²SCAN", "starting_structure": "a calculated one from the Materials Project"}, "values": {"formation_energy_with_its_atom_put_in_its_element_eV": 2.73, "the_same_with_no_atom_moved_eV": 3.34, "element_as": "N₂ molecules", "change_of_net_moment_muB": 0.0}, "ground_state": {"method": "r²SCAN", "program": "dft", "energy_above_hull_meV_per_atom": 6, "magnetic_order": "none"}, "notes_on_the_results": {"notes": ["Relaxing moves the nearest atoms: 6 Ti by 0.10 Å outwards.", "A learned potential (PET-OMat) gave DFT its first guess, and found no other low minimum by pushing the atoms around this vacancy."]}, "run_times": {"this_property": ["The learned potential PET-OMat, relaxations of a supercell with a vacancy (95 atoms, 1 defect position): 50 s on 16 vCPUs (AMD EPYC).", "r²SCAN relaxation in a fixed cell, 2 runs (3×3×3 k-mesh, 4 steps): 54 s (96 atoms) and 65 s (95 atoms) on 16 vCPUs (AMD EPYC).", "r²SCAN single point, 3 runs (95 atoms): from 92 s (3×3×3 k-mesh, spin-polarised) to 4.5 min (180 k-points) on 16 vCPUs (AMD EPYC), summing to 7.6 min.", "r²SCAN single point (8 atoms, 2,160 k-points): 24 s on 16 vCPUs (AMD EPYC).", "r²SCAN single point, 2 runs: 9 s (8 atoms, 324 k-points) and 2.0 min (95 atoms, 3×3×3 k-mesh) on 4 vCPUs.", "Together these used 3.0 vCPU-hours.", "Its runs, timed or not, include those on the perfect crystal, but not any shared ones behind its element's energy."]}}